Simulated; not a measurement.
{"formula": "C12H15N3S", "space_group": "P-1", "property": "Bader charges", "method": {"name": "r²SCAN+rVV10, with Bader's analysis of the density", "program": "our DFT code", "known_error": "In our tests on over 100 crystals, our DFT code's and VASP's mean charges of an element differed by 0.01 e in the median, and by about 0.3 e at most, in perchlorates, where our DFT code's match a calculation with all the electrons."}, "notes": ["Sites are numbered by element in the order of the structure's list, and are given only where an element's atoms differ by 0.05 e or more.", "A Bader charge is not an oxidation state: in a salt it's usually smaller, and in an alloy it also counts how the atoms share the space.", "Our own script averages the atoms' charges, and gives any maximum of the density on a bond between two like atoms of a non-metal or metalloid to those atoms.", "The remaining notes are on the crystal's structure and ground state.", "In a crystal of molecules, the gap in r²SCAN+rVV10 was typically 35 to 45% narrower than by G₀W₀ in our tests."], "values": {"mean_charges_e": {"C": 0.14, "H": 0.1, "N": -1.02, "S": -0.07}, "charges_of_unlike_sites_e": {"C1": -0.02, "C2": -0.04, "C3": -0.04, "C4": -0.01, "C5": 0.37, "C6": 0.0, "C7": 0.69, "C8": 0.02, "C9": -0.04, "C10": 0.8, "C11": -0.02, "C12": -0.03, "H1": 0.02, "H2": 0.06, "H3": 0.01, "H4": 0.06, "H5": 0.01, "H6": 0.47, "H7": 0.06, "H8": 0.07, "H9": 0.03, "H10": 0.02, "H11": 0.0, "H12": 0.07, "H13": 0.47, "H14": 0.05, "H15": 0.05, "N1": -1.32, "N2": -0.86, "N3": -0.9}, "mean_basin_volumes_Å3": {"C": 9.6, "H": 6.2, "N": 13.1, "S": 30.1}}, "structure": {"cell": {"a": 7.176, "b": 7.394, "c": 11.423, "alpha": 93.29, "beta": 105.34, "gamma": 102.77}, "sites": [["C", "2i", 0.0155, 0.272, 0.4683], ["C", "2i", 0.0639, 0.2215, 0.5858], ["C", "2i", 0.0829, 0.8254, 0.3547], ["C", "2i", 0.1312, 0.2527, 0.0164], ["C", "2i", 0.1802, 0.7253, 0.5897], ["C", "2i", 0.1824, 0.225, 0.1526], ["C", "2i", 0.2353, 0.4525, 0.0136], ["C", "2i", 0.2405, 0.4223, 0.2226], ["C", "2i", 0.279, 0.8238, 0.4134], ["C", "2i", 0.3106, 0.7835, 0.8127], ["C", "2i", 0.3278, 0.7736, 0.5311], ["C", "2i", 0.3285, 0.5524, 0.141], ["H", "2i", 0.0297, 0.7668, 0.0231], ["H", "2i", 0.0436, 0.8642, 0.2629], ["H", "2i", 0.0574, 0.1348, 0.175], ["H", "2i", 0.1281, 0.3084, 0.4208], ["H", "2i", 0.1087, 0.4622, 0.2347], ["H", "2i", 0.1691, 0.5311, 0.7174], ["H", "2i", 0.1782, 0.1559, 0.9608], ["H", "2i", 0.215, 0.2137, 0.6305], ["H", "2i", 0.3, 0.6911, 0.1501], ["H", "2i", 0.3069, 0.1586, 0.1755], ["H", "2i", 0.3448, 0.4342, 0.3133], ["H", "2i", 0.3941, 0.8624, 0.3676], ["H", "2i", 0.3973, 0.791, 0.9979], ["H", "2i", 0.4801, 0.773, 0.5783], ["H", "2i", 0.491, 0.5746, 0.1626], ["N", "2i", 0.2267, 0.6665, 0.7083], ["N", "2i", 0.2351, 0.5182, 0.9122], ["N", "2i", 0.3257, 0.7042, 0.9176], ["S", "2i", 0.3935, 0.0162, 0.8165]], "relaxed_in": "r²SCAN+rVV10", "starting_structure": "a measured one from the Crystallography Open Database"}, "ground_state": {"method": "r²SCAN+rVV10", "program": "our DFT code", "energy_above_hull_meV_per_atom": 185, "magnetic_order": "none"}, "run_times": {"this_property": ["Our DFT code, r²SCAN+rVV10 single point with Bader charges (62 atoms, 80 k-points): 48 s on 16 vCPUs (Intel Xeon)."]}}